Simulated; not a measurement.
{"formula": "Rh2Pt9Au", "space_group": "P4/mmm", "property": "Mössbauer parameters", "of": {"nucleus": "197Au"}, "method": {"name": "r²SCAN", "program": "dft", "known_error": "Those of linear gold(I) were 11 to 38% too small, and those of square-planar gold(III) up to 1.9 mm/s off, most of all where the measured one is near zero. These runs use the DFT code's usual PAW data, as the ground state did."}, "notes": ["The hyperfine field rests on the calculated magnetic order, leaves out its orbital and dipolar parts, which can be as large, and isn't given as a value. It has hardly been tested at this nucleus, and may be several times off.", "Spin–orbit coupling is left out, which can move the gradients at and beside Pt and Au. In our tests it moved some heavy elements' by next to nothing, and Bi's in Bi₂Se₃ by over half.", "The gradients are those of the magnetic state, whose order, uneven filling of the orbitals or slight distortion can give a site a gradient or an asymmetry that the structure's symmetry forbids.", "The remaining notes are on the crystal's structure and ground state.", "The magnetic orders were compared without spin–orbit coupling, which is strong on Rh, and can change which is lowest.", "r²SCAN can give a metal moments that are too large, or that the real one lacks, and can choose the wrong order."], "structure": {"cell": {"a": 3.934, "c": 11.857}, "sites": [["Rh", "2g", 0, 0, 0.3341], ["Pt", "1c", 0.5, 0.5, 0], ["Pt", "2e", 0, 0.5, 0.5], ["Pt", "2h", 0.5, 0.5, 0.3364], ["Pt", "4i", 0, 0.5, 0.1725], ["Au", "1a", 0, 0, 0]], "relaxed_in": "r²SCAN", "starting_structure": "a calculated one from the Alexandria database"}, "values": {"sites": {"Au": {"isomer_shift_mm_per_s": null, "quadrupole_splitting_mm_per_s": 0.32, "Vzz_1e21_V_per_m2": 3.01, "asymmetry": 0, "Vzz_axis": "along c", "contact_hyperfine_field_T": null}}}, "ground_state": {"method": "r²SCAN", "program": "dft", "energy_above_hull_meV_per_atom": 28, "magnetic_order": "ferromagnetic"}, "notes_on_the_results": {"notes": ["The parameters are for atoms at rest. Velocities are for the γ ray of 77.3 keV. The splitting has the sign of eQVzz, for the ground level's tabulated quadrupole moment Q of +547 mb (Stone, IAEA, INDC(NDS)-0833, 2021).", "At Au the isomer shift comes out as −0.07 mm/s.", "At Au, a coarser mesh of k-points changes the quadrupole splitting by 0.05 mm/s.", "At Au the calculation gives a contact hyperfine field of −38.1 T, counted as positive along the crystal's net spin moment.", "By Löwdin's projections in the DFT code, Au's d orbitals hold 9.65 electrons, and dxy + dx²−y² − (dxz + dyz)/2 − dz² is 0.00, with z along the axis of Vzz. These counts move charge from anions to cations, so they compare only between sites with like neighbours, and to about 0.03 electron. A positive imbalance makes Vzz more positive, but uneven p orbitals, which aren't counted, often outweigh it.", "The isomer shift is against a source in Pt, from the density at the nucleus by a straight line that is fitted to the measured shifts of 12 sites. It misses those by nearly a fifth of their range, so the shift isn't given as a value.", "The remaining notes are on the crystal's structure and ground state.", "Spin–orbit coupling takes the ground state's largest spin moment from 1.17 to 0.77 μB."]}, "run_times": {"this_property": ["r²SCAN single point with electric field gradients (12 atoms, 1,014 k-points, spin-polarised): 54 s on 16 vCPUs (Intel Xeon).", "r²SCAN single point with electric field gradients on a coarser k-mesh as a check (12 atoms, 486 k-points, spin-polarised): 65 s on 4 vCPUs (Intel Xeon).", "r²SCAN single point (12 atoms, 486 k-points, spin-polarised): 27 s on 16 vCPUs (AMD EPYC).", "Together these used 26 vCPU-minutes."]}}